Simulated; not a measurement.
{"formula": "CsCo2ScCl8", "space_group": "C2/m", "property": "band gap", "method": {"name": "HSE06, without phonons or spin–orbit coupling", "program": "dft", "known_error": "In our tests on 44 magnetic insulators of 3d metals, HSE06 missed the measured gap, mostly an edge of absorption, by 0.7 eV on average, and was usually too wide."}, "notes": ["HSE06's band edges were sought on its k-mesh, at points where the ground state's bands lie at or near their edges, and where its own levels pointed to a narrower gap. So a place that symmetry doesn't fix is usually taken from those bands, and is only rough.", "Excitations within a partly filled d shell can absorb light far below this gap.", "Coordinates of k are in the reciprocal axes of the conventional cell.", "The remaining notes are on the crystal's structure and ground state.", "r²SCAN+U+rVV10 can choose the wrong magnetic order, or give one to a crystal that really has none."], "values": {"band_gap_eV": 4.22, "gap_type": "indirect", "valence_top_at": "near k = (0, 0.59, 0)", "conduction_bottom_at": "zone-boundary point k = (1, 0, 0)", "least_direct_gap_eV": 4.26, "least_direct_gap_at": "zone-boundary point k = (1, 0, 0)", "sizes_of_the_largest_moments_within_atomic_spheres_μB": {"Co": 2.58}}, "structure": {"cell": {"a": 10.249, "b": 7.008, "c": 9.503, "beta": 101.02}, "sites": [["Cs", "2a", 0, 0, 0], ["Co", "4i", 0.3939, 0, 0.7015], ["Sc", "2c", 0, 0, 0.5], ["Cl", "4i", 0.2394, 0, 0.4914], ["Cl", "4i", 0.3251, 0, 0.9079], ["Cl", "8j", 0.0382, 0.248, 0.6923]], "relaxed_in": "r²SCAN+U+rVV10 (U = 2.3 eV on Co)", "starting_structure": "a calculated one from the Alexandria database"}, "ground_state": {"method": "r²SCAN+U+rVV10", "program": "dft", "energy_above_hull_meV_per_atom": 82, "band_gap_eV": 3.11, "magnetic_order": "antiferromagnetic"}, "run_times": {"this_property": ["HSE06 single point with band energies (12 atoms, 18 k-points, bands at 6 k-points, spin-polarised): 63 s on 16 vCPUs (Intel Xeon)."]}}